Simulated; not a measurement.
{"formula": "Sr2Ag4Zn3Sn", "space_group": "P-4m2", "property": "orbital make-up of the electronic states", "method": {"name": "r²SCAN, with Löwdin's projections of the states", "program": "our DFT code", "known_error": "In our tests on 61 crystals, our DFT code and VASP agreed within 0.05 eV on a centre and 1 point on a share nine times in ten, but another choice of orbitals often changes a share by 10 to 60% of itself, and typically moves a centre by 0.1 eV, or by 0.3 for an early metal's d and 0.7 for a metal's p."}, "notes": ["Our DFT code projects the states on free atoms' orbitals, made orthogonal by Löwdin's method, and our own script averages over energy, so counts and shares are approximate.", "A shell's centre is the mean energy of the middle 80% of its filled states, over all its element's atoms, and its marks are the means around their 10% and 90% points. Its count includes its share of the bonds, so a formally empty shell has one too.", "In our tests against measurement (in arXiv:1505.05245 and arXiv:2007.11150), r²SCAN put the d states of Zn and Cd 1.6 to 3.2 eV too high.", "Energies are from the Fermi level, and states are counted down to −12 eV, or −17 for Zn 3d, Sn 5s and Sn 5p. A shell may have gaps between its marks, so its centre is a mean and needn't be a level. Weight in a distant band can pull a mark far out, and the centre too.", "Densities of states are of both spins, and are converged to about 5%, except beside narrow peaks and in dips. Those at the Fermi level are averaged over about 0.1 eV, so beside a steep edge they take in its tail.", "The empty d shell of Sr is projected on for the shares, and not for the counts.", "The d shell of Sr is wide enough to take in part of the neighbours' states, so its weight at the Fermi level can be too high.", "These states are calculated without spin–orbit coupling, which would split Sn 5p."], "caution": "Some of these results are doubtful; see the notes after them.", "values": {"filled_shells": {"Ag 4d": {"electrons_per_atom": 9.9, "centre_eV": -5.16, "lower_mark_eV": -6.1, "upper_mark_eV": -4.4}, "Zn 3d": {"electrons_per_atom": 10.0, "centre_eV": -7.5, "lower_mark_eV": -7.6, "upper_mark_eV": -7.0}, "Sn 5s": {"electrons_per_atom": 1.7, "centre_eV": -7.33, "lower_mark_eV": -9.1, "upper_mark_eV": -2.4}, "Sn 5p": {"electrons_per_atom": 3.7, "centre_eV": -2.53, "lower_mark_eV": -5.9, "upper_mark_eV": -0.5}}, "states_at_the_fermi_level_per_eV_per_atom": 0.44, "mean_states_per_eV_per_atom_in_ranges_from_the_fermi_level": {"−1.5 to 0 eV": 0.38, "−0.3 to 0 eV": 0.38, "0 to 0.3 eV": 0.48, "0 to 1.5 eV": 0.43}, "shares_at_the_fermi_level_percent": {"Sr 4d": 31, "Sn 5p": 13, "Ag 4d": 4, "Sn 5s": 1, "the rest": 51}, "states_at_the_fermi_level_per_eV_per_atom_of_its_element": {"Sr 4d": 0.68, "Ag 4d": 0.042, "Zn 3d": 0.006, "Sn 5s": 0.032, "Sn 5p": 0.57}}, "structure": {"cell": {"a": 4.492, "c": 11.159}, "sites": [["Sr", "2g", 0, 0.5, 0.2459], ["Ag", "1a", 0, 0, 0], ["Ag", "1b", 0.5, 0.5, 0], ["Ag", "2g", 0, 0.5, 0.6459], ["Zn", "1c", 0.5, 0.5, 0.5], ["Zn", "2g", 0, 0.5, 0.8773], ["Sn", "1d", 0, 0, 0.5]], "relaxed_in": "r²SCAN", "starting_structure": "a calculated one from the Alexandria database"}, "ground_state": {"method": "r²SCAN", "program": "our DFT code", "energy_above_hull_meV_per_atom": 82, "magnetic_order": "none"}, "notes_on_the_results": {"notes": ["Within 1.5 eV of the Fermi level the density of states, per eV and atom and averaged over about 0.1 eV, is highest (0.49) at +0.20 eV. Within 1.5 eV of the Fermi level it is lowest (0.34) at +1.45 eV.", "The rest of the states lies in shells that aren't named, such as most elements' outer s, or in no orbital, as between the atoms. At the Fermi level it is so large that the named shells are a poor description. Most metals' empty p shells aren't projected on, so their neighbours' counts and shares take in part of that weight."]}, "run_times": {"this_property": ["Our DFT code, r²SCAN single point with density of states, 2 runs (10 atoms, 256 k-points, 1,350-point k-mesh for the density of states): 40 s each on 16 vCPUs (AMD EPYC).", "Of these, the runs added for the analysis of the shells (methods run: r²SCAN) used 11 vCPU-minutes.", "Of these, the runs added for the analysis of the Fermi level (methods run: r²SCAN) used 11 vCPU-minutes.", "A calculation may also rest on runs that weren't added for it."]}}